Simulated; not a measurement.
{"formula": "C12H12BIN8Pb", "space_group": "P-1", "property": "electric field gradients and quadrupole couplings", "method": {"name": "r²SCAN+rVV10", "program": "dft", "known_error": "In our tests on 74 crystals, 83 quadrupole couplings of various elements lay typically 10% from the measured ones, and within 25% four times in five, though small ones can be far off."}, "notes": ["The gradients are for atoms at rest. Vzz is the tensor's principal value of largest size. A coupling is the size of eQVzz/h, for the isotope's tabulated quadrupole moment Q (Stone, IAEA, INDC(NDS)-0833, 2021). A site's number counts its element's sites in the structure's order.", "Spin–orbit coupling is left out, which can move the gradients at and beside Pb and I. In our tests it moved some heavy elements' by next to nothing, and Bi's in Bi₂Se₃ by over half.", "We haven't compared a gradient at Pb with measurement, so the known error doesn't cover it.", "Our tests had no ²H, and no ¹⁴N in a molecule. Where water or a CH₃, NH₃ or NH₄ group turns, a measured coupling is an average, and can be far smaller.", "The remaining notes are on the crystal's structure and ground state.", "Without spin–orbit coupling, the gap in r²SCAN+rVV10 of a halide of Tl or Pb is typically about 10% too narrow.", "With spin–orbit coupling a gap in r²SCAN+rVV10 is usually too narrow, so it needn't be nearer the real one than the gap without."], "caution": "Some of these results are doubtful; see the notes after them.", "values": {"sites": {"Pb": {"Vzz_1e21_V_per_m2": -18.5, "asymmetry": 0.34}, "B": {"Vzz_1e21_V_per_m2": 0.093, "asymmetry": 0.97, "isotope": "11B", "quadrupole_coupling_size_MHz": 0.091, "highest_NQR_line_MHz": 0.052}, "C1": {"Vzz_1e21_V_per_m2": -2.25, "asymmetry": 0.55}, "C2": {"Vzz_1e21_V_per_m2": -2.25, "asymmetry": 0.06}, "C3": {"Vzz_1e21_V_per_m2": -2.09, "asymmetry": 0.09}, "C4": {"Vzz_1e21_V_per_m2": -1.79, "asymmetry": 0.12}, "C5": {"Vzz_1e21_V_per_m2": -2.04, "asymmetry": 0.23}, "C6": {"Vzz_1e21_V_per_m2": -2.17, "asymmetry": 0.21}, "C7": {"Vzz_1e21_V_per_m2": -2.28, "asymmetry": 0.5}, "C8": {"Vzz_1e21_V_per_m2": -1.9, "asymmetry": 0.1}, "C9": {"Vzz_1e21_V_per_m2": -2.22, "asymmetry": 0.16}, "C10": {"Vzz_1e21_V_per_m2": -2.41, "asymmetry": 0.48}, "C11": {"Vzz_1e21_V_per_m2": -2.46, "asymmetry": 0.35}, "C12": {"Vzz_1e21_V_per_m2": -1.98, "asymmetry": 0.02}, "N1": {"Vzz_1e21_V_per_m2": -4.47, "asymmetry": 0.63, "isotope": "14N", "quadrupole_coupling_size_MHz": 2.21, "highest_NQR_line_MHz": 2.0}, "N2": {"Vzz_1e21_V_per_m2": -6.18, "asymmetry": 0.2, "isotope": "14N", "quadrupole_coupling_size_MHz": 3.06, "highest_NQR_line_MHz": 2.44}, "N3": {"Vzz_1e21_V_per_m2": 3.41, "asymmetry": 0.58, "isotope": "14N", "quadrupole_coupling_size_MHz": 1.69, "highest_NQR_line_MHz": 1.51}, "N4": {"Vzz_1e21_V_per_m2": -5.72, "asymmetry": 0.31, "isotope": "14N", "quadrupole_coupling_size_MHz": 2.83, "highest_NQR_line_MHz": 2.34}, "N5": {"Vzz_1e21_V_per_m2": 3.27, "asymmetry": 0.53, "isotope": "14N", "quadrupole_coupling_size_MHz": 1.62, "highest_NQR_line_MHz": 1.43}, "N6": {"Vzz_1e21_V_per_m2": 3.28, "asymmetry": 0.72, "isotope": "14N", "quadrupole_coupling_size_MHz": 1.62, "highest_NQR_line_MHz": 1.51}, "N7": {"Vzz_1e21_V_per_m2": -6.26, "asymmetry": 0.2, "isotope": "14N", "quadrupole_coupling_size_MHz": 3.09, "highest_NQR_line_MHz": 2.47}, "N8": {"Vzz_1e21_V_per_m2": 3.35, "asymmetry": 0.67, "isotope": "14N", "quadrupole_coupling_size_MHz": 1.65, "highest_NQR_line_MHz": 1.52}, "H1": {"Vzz_1e21_V_per_m2": 2.88, "asymmetry": 0.11, "isotope": "2H", "quadrupole_coupling_size_MHz": 0.199, "highest_NQR_line_MHz": 0.155}, "H2": {"Vzz_1e21_V_per_m2": 2.92, "asymmetry": 0.09, "isotope": "2H", "quadrupole_coupling_size_MHz": 0.202, "highest_NQR_line_MHz": 0.156}, "H3": {"Vzz_1e21_V_per_m2": 2.89, "asymmetry": 0.1, "isotope": "2H", "quadrupole_coupling_size_MHz": 0.2, "highest_NQR_line_MHz": 0.155}, "H4": {"Vzz_1e21_V_per_m2": 2.93, "asymmetry": 0.09, "isotope": "2H", "quadrupole_coupling_size_MHz": 0.202, "highest_NQR_line_MHz": 0.156}, "H5": {"Vzz_1e21_V_per_m2": 2.9, "asymmetry": 0.07, "isotope": "2H", "quadrupole_coupling_size_MHz": 0.2, "highest_NQR_line_MHz": 0.154}, "H6": {"Vzz_1e21_V_per_m2": 3.0, "asymmetry": 0.09, "isotope": "2H", "quadrupole_coupling_size_MHz": 0.207, "highest_NQR_line_MHz": 0.16}, "H7": {"Vzz_1e21_V_per_m2": 2.95, "asymmetry": 0.09, "isotope": "2H", "quadrupole_coupling_size_MHz": 0.204, "highest_NQR_line_MHz": 0.157}, "H8": {"Vzz_1e21_V_per_m2": 2.89, "asymmetry": 0.1, "isotope": "2H", "quadrupole_coupling_size_MHz": 0.2, "highest_NQR_line_MHz": 0.155}, "H9": {"Vzz_1e21_V_per_m2": 2.89, "asymmetry": 0.09, "isotope": "2H", "quadrupole_coupling_size_MHz": 0.199, "highest_NQR_line_MHz": 0.154}, "H10": {"Vzz_1e21_V_per_m2": 2.88, "asymmetry": 0.1, "isotope": "2H", "quadrupole_coupling_size_MHz": 0.199, "highest_NQR_line_MHz": 0.154}, "H11": {"Vzz_1e21_V_per_m2": 2.91, "asymmetry": 0.1, "isotope": "2H", "quadrupole_coupling_size_MHz": 0.201, "highest_NQR_line_MHz": 0.156}, "H12": {"Vzz_1e21_V_per_m2": 2.93, "asymmetry": 0.1, "isotope": "2H", "quadrupole_coupling_size_MHz": 0.203, "highest_NQR_line_MHz": 0.157}, "I": {"Vzz_1e21_V_per_m2": 18.4, "asymmetry": 0.36, "Vzz_axis": "towards a neighbouring Pb", "isotope": "127I", "quadrupole_coupling_size_MHz": 307, "highest_NQR_line_MHz": 89.9}}}, "structure": {"cell": {"a": 8.449, "b": 10.052, "c": 10.88, "alpha": 101.67, "beta": 105.27, "gamma": 103.9}, "sites": [["Pb", "2i", 0.0492, 0.1689, 0.1417], ["B", "2i", 0.2737, 0.3553, 0.7285], ["C", "2i", 0.0309, 0.7536, 0.4529], ["C", "2i", 0.0918, 0.7974, 0.5883], ["C", "2i", 0.1485, 0.1101, 0.7649], ["C", "2i", 0.1651, 0.5742, 0.7655], ["C", "2i", 0.157, 0.6046, 0.9649], ["C", "2i", 0.1868, 0.2848, 0.4718], ["C", "2i", 0.2063, 0.4854, 0.9345], ["C", "2i", 0.286, 0.5456, 0.2937], ["C", "2i", 0.3461, 0.1167, 0.9403], ["C", "2i", 0.4027, 0.2384, 0.9062], ["C", "2i", 0.434, 0.6471, 0.3058], ["C", "2i", 0.4558, 0.4336, 0.2396], ["N", "2i", 0.0465, 0.228, 0.3657], ["N", "2i", 0.1321, 0.6598, 0.8585], ["N", "2i", 0.1471, 0.2983, 0.5849], ["N", "2i", 0.1859, 0.0369, 0.8508], ["N", "2i", 0.212, 0.467, 0.8069], ["N", "2i", 0.2761, 0.2336, 0.7936], ["N", "2i", 0.3007, 0.412, 0.2519], ["N", "2i", 0.4575, 0.4252, 0.7293], ["H", "2i", 0.0303, 0.076, 0.6822], ["H", "2i", 0.0982, 0.7588, 0.3816], ["H", "2i", 0.1551, 0.5857, 0.6674], ["H", "2i", 0.1407, 0.6548, 0.0562], ["H", "2i", 0.2232, 0.8459, 0.6543], ["H", "2i", 0.1706, 0.5593, 0.3116], ["H", "2i", 0.2384, 0.4141, 0.9918], ["H", "2i", 0.3167, 0.3154, 0.4689], ["H", "2i", 0.4082, 0.081, 1.0218], ["H", "2i", 0.4697, 0.7623, 0.3338], ["H", "2i", 0.4923, 0.6505, 0.7915], ["H", "2i", 0.5221, 0.3249, 0.9487], ["I", "2i", 0.3179, 0.0094, 0.2563]], "relaxed_in": "r²SCAN+rVV10", "starting_structure": "a measured one from the Crystallography Open Database"}, "ground_state": {"method": "r²SCAN+rVV10", "program": "dft", "energy_above_hull_meV_per_atom": 168, "magnetic_order": "none"}, "notes_on_the_results": {"notes": ["By Löwdin's projections, I's p orbital along the axis of Vzz holds 1.74 electrons, and the two across it 1.93 each on average. These counts move charge from anions to cations, so they compare only between sites with like neighbours, and to about 0.03 electron. In our tests an imbalance of under 0.2 electron followed the gradient poorly.", "Where the asymmetry is near 1, Vzz's sign and axis say little.", "The remaining notes are on the crystal's structure and ground state.", "The ground state's band edges weren't searched for again with spin–orbit coupling, so its gap with that may be too wide."]}, "run_times": {"this_property": ["r²SCAN+rVV10 single point with electric field gradients (70 atoms, 60 k-points): 59 s on 16 vCPUs (AMD EPYC).", "r²SCAN+rVV10 single point (70 atoms, 60 k-points): 67 s on 16 vCPUs (AMD EPYC).", "Together these used 34 vCPU-minutes."]}}